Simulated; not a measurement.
{"formula": "MoNi5", "space_group": "P-62m", "property": "plasma frequency and Fermi velocity", "method": {"name": "r²SCAN", "program": "The DFT code and BoltzTraP2 26.3.1", "known_error": "In our tests on 28 metals, its plasma frequencies missed the measured ones by 13% in the median and were mostly too high, most of all in the magnets Fe and FeSn, at 1.7 and 2.6 times the measured."}, "notes": ["BoltzTraP2 interpolated the bands from 576 irreducible k-points. The sums over the Fermi surface are at 300 K, without spin–orbit coupling. The plasma frequency is Drude's, unscreened. All electrons are taken to have one mean free path λ, which isn't calculated. Correlations that make electrons heavier are left out.", "These are the figures of the magnetic order that is given, and can change much with that order."], "caution": "The crystal's structure or ground state is in some doubt; see the notes after the results.", "values": {"plasma_frequency_eV": 3.16, "rms_fermi_velocity_1e5_m_per_s": 1.97, "resistivity_times_mean_free_path_1e-16_ohm_m2": 10.6, "lowest_plasma_frequency_eV": 3.06, "highest_plasma_frequency_eV": 3.35, "resistivity_times_mean_free_path_along_best_axis_1e-16_ohm_m2": 9.96, "resistivity_times_mean_free_path_along_worst_axis_1e-16_ohm_m2": 11.0, "spin_polarisation_of_current_percent": -1}, "structure": {"cell": {"a": 4.36, "c": 4.076}, "sites": [["Mo", "1a", 0, 0, 0], ["Ni", "2c", "1/3", "2/3", 0], ["Ni", "3g", 0.3435, 0, 0.5]], "relaxed_in": "r²SCAN", "starting_structure": "a calculated one from the Alexandria database"}, "ground_state": {"method": "r²SCAN", "program": "dft", "energy_above_hull_meV_per_atom": 44, "magnetic_order": "ferromagnetic", "kind_of_order_is_decided_in_this_method": false}, "notes_on_the_results": {"notes": ["The plasma frequency is 3.06 eV in the ab plane and 3.35 along c, with a root mean square of 3.16.", "The resistivity times λ is 11.0 × 10⁻¹⁶ Ω m² in the ab plane and 9.96 along c, with a harmonic mean of 10.6.", "The mean plasma frequency is 2.22 eV for the majority spin and 2.24 eV for the minority spin, which add in squares. In these sums the two spins have 0.40 and 0.70 states per eV and atom, with root-mean-square velocities of 2.29 and 1.76 × 10⁵ m/s. With one relaxation time, the current's spin polarisation is 1%, in favour of the minority spin.", "The remaining notes are on the crystal's structure and ground state.", "The magnetic order is undecided, since the lowest states are too close to rank with confidence. DFT often gives a metal weak moments that the real one lacks, so this one's may not be real."]}, "run_times": {"this_property": ["r²SCAN single point with band energies (6 atoms, 12×12×12 k-mesh, bands at 112 k-points, spin-polarised): 46 s on 4 vCPUs (AMD EPYC).", "r²SCAN single point with band energies, 4 runs (6 atoms, 12×12×12 k-mesh, spin-polarised): from 16 s (bands at 243 k-points) to 21 s (bands at 320 k-points) on 16 vCPUs (AMD EPYC), summing to 75 s.", "BoltzTraP2, band interpolation and Boltzmann transport, 3 runs (6 atoms, 13 bands): from 9 s (112 irreducible k-points) to 12 s (576 irreducible k-points) on 4 vCPUs (AMD EPYC), summing to 31 s.", "Together these used 25 vCPU-minutes."]}}